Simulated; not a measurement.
{"material": "amorphous Ta₅₃Ti₂₈Nb₁₁Si₈ oxide", "nominal_atomic_percent": {"Nb": 3.31, "O": 69.88, "Si": 2.41, "Ta": 15.96, "Ti": 8.43}, "how_its_cells_were_made": "The learned potential PET-MAD-S 1.6 cooled 6 melts of about 100 atoms (starting temperature 3800 to 4500 K) at 83 to 99 K/ps, with its pressure corrected to DFT's, to 45% of their starting temperature, and then to 300 K in a few ps. VASP, in r²SCAN+rVV10 without spin, then relaxed each glass's atoms and volume at 0 K. Springs kept the hot anions from pairing. So fast a quench leaves more disorder than a real glass has, and the composition may really crystallise or unmix.", "cell": "Number 2 of 6. One cell's values scatter about the glass's.", "atoms_in_the_cell": {"Nb": 3, "O": 69, "Si": 3, "Ta": 15, "Ti": 9}, "structure": {"method": "A learned potential's quench, last relaxed in r²SCAN+rVV10 by our DFT code.", "cubic_cell_side_angstrom": 10.985, "positions_angstrom": {"Nb": [[8.17, 0.14, 2.98], [3.2, 1.43, 10.81], [3.76, 8.02, 5.1]], "O": [[8.78, 5.25, 8.13], [10.78, 2.56, 1.24], [8.39, 10.64, 9.9], [0.21, 4.18, 8.76], [10.44, 4.94, 1.87], [7.62, 8.47, 5.22], [1.99, 5.51, 2.32], [6.51, 6.21, 4.17], [6.57, 9.95, 7.62], [4.89, 8.35, 6.73], [6.94, 7.3, 8.4], [1.33, 9.55, 2.64], [2.66, 10.68, 0.34], [4.95, 0.97, 0.13], [0.76, 3.22, 3.27], [6.54, 1.3, 2.03], [7.16, 2.06, 10.17], [2.67, 2.61, 1.2], [10.42, 0.46, 8.06], [4.9, 9.06, 1.51], [8.68, 7.23, 2.69], [9.59, 8.36, 8.64], [4.15, 6.11, 5.14], [3.89, 2.17, 9.1], [8.04, 3.79, 2.19], [0.5, 0.67, 4.58], [2.46, 8.0, 0.76], [5.42, 3.99, 1.04], [5.65, 3.44, 3.94], [9.66, 10.0, 3.45], [9.35, 6.72, 5.96], [6.4, 3.41, 8.17], [7.24, 10.98, 4.55], [0.32, 5.38, 6.45], [0.01, 7.59, 1.3], [2.58, 9.81, 5.13], [9.14, 5.04, 4.28], [0.92, 9.35, 9.48], [7.48, 4.96, 10.25], [2.64, 4.65, 8.12], [1.45, 6.7, 9.13], [2.2, 4.15, 5.08], [4.65, 5.02, 9.74], [0.44, 7.51, 4.02], [3.08, 7.93, 3.24], [7.37, 9.94, 1.56], [2.9, 1.59, 4.92], [4.49, 4.28, 6.58], [3.71, 10.95, 3.1], [3.7, 8.69, 9.04], [8.68, 0.99, 1.06], [2.14, 7.14, 6.14], [9.63, 2.42, 9.98], [1.71, 4.64, 10.74], [6.11, 9.76, 10.22], [0.01, 9.06, 6.0], [5.2, 8.85, 4.31], [8.18, 7.61, 0.02], [1.47, 1.84, 9.7], [7.41, 4.52, 6.01], [9.04, 1.76, 3.46], [10.26, 3.18, 5.21], [9.22, 2.99, 7.57], [10.77, 0.17, 10.87], [6.27, 6.57, 1.57], [4.85, 0.07, 5.63], [1.14, 2.35, 6.92], [5.52, 7.35, 10.4], [9.96, 6.02, 10.38]], "Si": [[1.44, 5.1, 9.2], [3.54, 0.13, 4.72], [10.0, 1.51, 0.32]], "Ta": [[0.37, 9.83, 4.27], [10.11, 10.15, 9.33], [1.29, 3.98, 1.47], [3.2, 9.62, 1.85], [8.66, 6.87, 9.25], [9.48, 4.67, 6.29], [0.14, 2.26, 8.49], [6.93, 0.39, 0.09], [6.29, 9.72, 5.75], [9.7, 3.56, 3.2], [1.21, 2.44, 5.03], [8.03, 3.45, 9.1], [5.6, 8.62, 8.71], [5.81, 4.8, 5.16], [4.54, 3.76, 8.45]], "Ti": [[6.42, 8.24, 0.83], [2.69, 5.3, 6.25], [9.59, 6.57, 1.13], [1.48, 7.28, 2.36], [2.17, 8.21, 9.89], [6.38, 3.09, 2.26], [8.18, 6.94, 4.35], [0.19, 7.25, 5.8], [5.91, 5.52, 0.12]]}}, "density": {"method": "The volume that VASP's r²SCAN+rVV10 gave after the learned potential's quench.", "known_error": "It was 4% from the measured density (root mean square) in 45 oxide glasses and dense films.", "g_per_cm3": 5.78}, "thermal_conductivity": {"method": "Calculated by the harmonic theory of Allen and Feldman, in r²SCAN+rVV10 without spin, by our plane-wave PAW DFT code. That relaxed the cell's atoms again at its volume, to 0.003 eV/Å, and found its force constants by perturbation theory, at 500 eV and Γ. They were interpolated to 4×4×4 wavevectors, with the long-ranged forces of the Born charges. A mode's diffusivity sums its couplings to the others by the heat flux, and we gave that sum's delta function a Gaussian's standard deviation of 1.2 meV, which is four spacings of the lower half of the modes. The modes have Bose–Einstein statistics, and the structure is frozen at every temperature. Anharmonicity, the long free paths of sound waves, any electrons' heat and a film's interfaces are left out.", "known_error": "It usually reads low, and it failed its check on films. For about 55 bulk oxide glasses at room temperature, it gave a median 0.8 of the measured value, and 0.65 to 1.1 for eight in ten. About a quarter of those were measured as diffusivities, which we multiplied by our own heat capacities. For 19 oxide and nitride films the median was 0.8 too, but that range was 0.5 to 1.6, and it predicted the changes between one laboratory's films no better than assuming none. In–Zn and In–Ga–Zn oxides read 0.45 to 0.75, and no oxide of Hf or Zr could be checked. Other temperatures are nearly unchecked, and the cold values can be much lower still, as Si₃N₄'s was at 100 K.", "at_300_k_w_per_m_k": 0.757, "along_x_y_and_z_at_300_k_w_per_m_k": [0.785, 0.757, 0.73], "by_temperature_w_per_m_k": {"100 K": 0.371, "150 K": 0.514, "200 K": 0.62, "250 K": 0.699, "300 K": 0.757, "400 K": 0.835, "500 K": 0.88, "600 K": 0.909}}, "dielectric_response": {"method": "Perturbation theory in r²SCAN+rVV10 by our DFT code, on a shifted 2×2×2 mesh, with the ions' part from the harmonic modes at Γ. One soft mode can dominate that part in a cell.", "known_error": "These weren't themselves checked against measurements. In 356 oxide cells both constants were a median 2% above those of a method in VASP, whose static constant erred by about 25% against measured oxides. That one was 1.6 to 1.8 times too high for five of nine films with much La or Zr, and only 0.4 to 0.6 of the four highest measured constants, those of Nb₂O₅, SrTa₂O₆, LaLuO₃ and a bismuth borate.", "electronic_dielectric_constant": 4.39, "static_dielectric_constant": 18.9, "mean_born_charges_e": {"Nb": 6.53, "O": -2.48, "Si": 3.91, "Ta": 6.42, "Ti": 4.83}}, "run_times": ["r²SCAN+rVV10 relaxation, perturbation theory with a field and Allen–Feldman sums in our DFT code (99 atoms): 499 s on 16 vCPUs (AMD EPYC)."]}